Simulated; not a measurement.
{"formula": "SrAl2Si2", "space_group": "P-3m1", "property": "relaxed structure and formation energy", "method": {"name": "r²SCAN", "program": "dft", "known_error": "On alloys and other crystals with few anions or none in our tests, it missed measured formation enthalpies by 0.05 eV per atom and volumes by 1.5% on average."}, "notes": ["A learned potential took the relaxation's first steps, and DFT finished it. No distortion of lower symmetry was looked for, except any that an order of spins or orbitals brings, so the crystal may be unstable against one.", "The hull is built from a list of measured and predicted phases of these elements, in the same method. Most of those were relaxed by a learned potential and then loosely by DFT, which in a few left the potential's cell as it was.", "The states at the Fermi level are averaged over about 0.1 eV.", "The formation energy is relative to fcc Sr (ferromagnetic in r²SCAN, unlike the real metal; the moments lower it by about 8 meV per atom), fcc Al and diamond Si."], "values": {"formation_energy_eV_per_atom": -0.357, "energy_above_hull_meV_per_atom": 0, "cohesive_energy_eV_per_atom": 4.02, "band_gap_eV": 0.0, "states_at_fermi_level_per_eV_per_atom": 0.08, "unenhanced_sommerfeld_coefficient_mJ_per_K2_per_mol_of_atoms": 0.19, "density_g_per_cm3": 2.9, "volume_Å3_per_atom": 22.64, "magnetic_order": "none", "dimensions_of_bonding": 3, "is_polar": false, "nearest_neighbours_Å": {"Al–Si": 2.53, "Sr–Si": 3.18}, "neighbours": {"Sr": "6 Si at 3.18 Å [octahedron, angles 82 to 98°]", "Al": "4 Si (3 at 2.53 and 1 at 2.58 Å) and 3 Al at 3.05 Å", "Si": "4 Al (3 at 2.53 and 1 at 2.58 Å) and 3 Sr at 3.18 Å"}, "shortest_distances_of_other_pairs_Å": {"Sr–Al": 3.7}, "lowest_mixture_of_other_formulas": [{"formula": "SrAlSi2", "space_group": "P-3m1", "share_of_atoms": 0.8, "formation_energy_eV_per_atom": -0.369, "structure_is_from": "Alexandria"}, {"formula": "Al", "share_of_atoms": 0.2}], "energy_above_that_mixture_meV_per_atom": -63}, "structure": {"cell": {"a": 4.191, "c": 7.442}, "sites": [["Sr", "1a", 0, 0, 0], ["Al", "2d", "1/3", "2/3", 0.3757], ["Si", "2d", "1/3", "2/3", 0.7226]], "relaxed_in": "r²SCAN", "before_relaxation": {"source": "a calculated one from the Materials Project", "space_group": "P-3m1", "cell": {"a": 4.19, "c": 7.439}, "sites": [["Sr", "1a", 0, 0, 0], ["Al", "2d", "1/3", "2/3", 0.3759], ["Si", "2d", "1/3", "2/3", 0.7219]]}}, "measured": ["The measured bulk modulus is 64 ± 9 GPa, at 300 K, by x-ray diffraction under pressure, on a powder (Strikos et al., arXiv:2111.12879, 2021)."], "notes_on_the_results": {"notes": ["Learned potentials relaxed some other structures of this formula and put them higher, and DFT didn't calculate them, so one may still be lower. The nearest are in space groups Pnma and I4/mmm, and are estimated to lie about 30 and 60 meV per atom higher.", "The relaxed crystal is itself among the listed phases, one from the Materials Project, and the Materials Project or the COD lists a sample in its space group.", "No moments survive from a start with parallel spins.", "It has no gap, as the valence and conduction bands overlap, by at least 0.26 eV."]}, "run_times": {"relaxation_and_ground_state": ["r²SCAN single point, 4 runs (5 atoms): from 2 s (375 k-points, light settings) to 5 s (972 k-points) on 4 vCPUs (AMD EPYC), summing to 15 s.", "r²SCAN relaxation (5 atoms, 375 k-points, 4 steps): 14 s on 4 vCPUs (AMD EPYC).", "r²SCAN single point with band energies, 2 runs (5 atoms, 450 k-points): 6 s (bands at 238 k-points) and 6 s (bands at 11 k-points) on 4 vCPUs.", "r²SCAN single point with band energies (5 atoms, 450 k-points, bands at 777 k-points): 8 s on 16 vCPUs (AMD EPYC).", "Together these used 4.9 vCPU-minutes."]}}